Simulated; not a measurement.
{"formula": "CdPdO3", "space_group": "R-3", "property": "refractive index and optical absorption", "method": {"name": "r²SCAN by independent particles, moved to HSE06's gap, without excitons, local fields, phonons or spin–orbit coupling", "program": "dft", "known_error": "In our tests on 54 crystals with direct gaps over 1.2 eV, it missed the refractive index measured below the gap by 3% on average, while Abbe numbers were about a quarter too high, and absorption near the edge was often only half the measured."}, "notes": ["The onsets share the error of HSE06's gap. We have no test on such crystals, and in our tests on nine compounds of Pd, Pt or Ir without moments, none an oxide, fluoride or chloride, HSE06 missed the measured gap by 0.3 eV on average, either way.", "Coordinates of k are in the reciprocal axes of the conventional cell.", "The remaining notes are on the crystal's structure and ground state.", "The gap of an oxide of Zn, Cd, In or tetravalent Sn in r²SCAN is often half the real one."], "structure": {"cell": {"a": 5.322, "c": 14.907}, "sites": [["Cd", "6c", 0, 0, 0.1344], ["Pd", "6c", 0, 0, 0.339], ["O", "18f", 0.0163, 0.3824, 0.9252]], "relaxed_in": "r²SCAN", "starting_structure": "a calculated one from the Open Quantum Materials Database"}, "values": {"refractive_index_at_long_wavelengths": 2.72, "electronic_permittivity": 7.4, "refractive_index_at_589_nm": 3.05, "refractive_index_at_589_nm_by_polarisation": {"across c": 3.08, "along c": 2.97}, "birefringence_at_long_wavelengths": 0.112, "birefringence_at_589_nm": 0.111, "abbe_number": null, "onset_of_direct_absorption_at_1_per_μm_eV": 2.64, "onset_above_band_gap_eV": 0.19, "onset_of_direct_absorption_at_10_per_μm_eV": 2.74, "direct_absorption_at_589_nm_per_μm": 0, "efficiency_of_an_ideal_solar_cell_0.5_μm_thick_by_direct_absorption_percent": 9.0}, "ground_state": {"method": "r²SCAN", "program": "dft", "energy_above_hull_meV_per_atom": 42, "magnetic_order": "none"}, "notes_on_the_results": {"notes": ["Every transition is moved up by 1.18 eV, which makes the least direct gap 2.64 eV, as in HSE06. The band gap in HSE06 is 2.46 eV, and without phonons nothing is absorbed between the two.", "The transition across r²SCAN's least direct gap, at a point near k = (0.17, 0.38, 0.98), is weak: its Kane energy 2|p|²/m is 0.15 eV, as a mean over polarisations (0.22 across c and 0.02 along c). The first transition at that point whose mean Kane energy is 1 eV or more lies 1.90 eV higher. But absorption is strong just above that gap, so the transition across the least direct gap doesn't describe the edge.", "The polarisations' onsets lie close together: their spread, from where one reaches 1 per μm to where all do, is 0.01 eV.", "Up to 10 eV, the mean ε₂, smoothed by 0.1 eV, has peaks of 13 at 4.6 eV and 11 at 5.4 eV.", "The mean index rises by 0.4665 from 656 to 486 nm, for an Abbe number of 4.4, which doesn't count, since the crystal absorbs at or near those wavelengths.", "Sunlight (AM1.5G) offers 6.8 mA/cm² above the band gap of 2.46 eV, of which a film 500 nm thick on a mirror, with no reflection at its front, absorbs 4.6 by direct transitions. With only the radiative loss of a perfect absorber with that gap, a film's efficiency would be 9.0%."]}, "run_times": {"this_property": ["HSE06 single point with band energies (10 atoms, 5×5×5 k-mesh, bands at 7 k-points): 19 s on 16 vCPUs (Intel Xeon).", "r²SCAN single point with independent-particle optics (10 atoms, 162 k-points, 81-point k-mesh for the optics, 95 bands, k·p interpolation between the k-points): 57 s on 4 vCPUs (Intel Xeon).", "r²SCAN single point with independent-particle optics (10 atoms, 162 k-points, 1 k-point for the optics, 24 empty bands): 14 s on 4 vCPUs (Intel Xeon).", "Together these used 9.8 vCPU-minutes."]}}